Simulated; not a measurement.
{"formula": "Nd2CoPtO6", "space_group": "P2_1/c", "property": "a calculation that gave no result", "of": {"calculation": "a search for hops in a learned potential", "settings": {"ion": "O", "by": "interstitial"}}, "method": {"name": "a search for hops in a learned potential, for the crystal as relaxed in r²SCAN+U (U = 2.3 eV on Co)", "program": "UPET 0.3.1, and our DFT code"}, "notes": ["The remaining notes are on the crystal's structure and ground state.", "Nd is calculated as trivalent, with its 4f electrons held in the core, so their moment and levels are left out. Its PAW file is pslibrary's, regenerated with an added f projector that was set by agreement with VASP.", "VASP's runs for spin–orbit coupling didn't start from the ground state's filling of the orbitals, and with a U they may have ended in others.", "In our tests on oxides, the gap in r²SCAN with a U missed measured ones by 0.5 eV on average, and was about as often too wide as too narrow.", "The ground state's values with spin–orbit coupling are our DFT code's without it, plus the changes that VASP finds in r²SCAN+U, since our DFT code can't add it with our PAW files that hold 4f electrons in the core.", "r²SCAN+U can choose the wrong magnetic order, or give one to a crystal that really has none."], "structure": {"cell": {"a": 5.44, "b": 5.801, "c": 9.505, "beta": 124.87}, "sites": [["Nd", "4e", 0.2695, 0.067, 0.7501], ["Co", "2a", 0, 0, 0], ["Pt", "2d", 0.5, 0, 0.5], ["O", "4e", 0.151, 0.0314, 0.2511], ["O", "4e", 0.2469, 0.6953, 0.0498], ["O", "4e", 0.363, 0.2047, 0.0524]], "relaxed_in": "r²SCAN+U (U = 2.3 eV on Co)", "starting_structure": "a calculated one from the Open Quantum Materials Database"}, "ground_state": {"method": "r²SCAN+U", "program": "our DFT code", "energy_above_hull_meV_per_atom": 0, "magnetic_order_without_4f_moments": "antiferromagnetic"}, "notes_on_the_results": {"notes": ["No barrier is given for interstitial O, since the search in the learned potential failed to reach the saddle of a hop that may decide the barrier. So DFT had no sound path to calculate. The search ran in the learned potential PET-OMat, in a supercell of 80 atoms that repeats every 10.9 Å, with the crystal's lattice held. The interstitial and its saddles were then relaxed again in a cell of 320 atoms (15.9 Å), whose energies are given. The potential has no notion of charge. The interstitial can rest in several forms. Form A is at (0.31, 0.09, 0.01), with 1 Co at 1.90 Å and 1 O at 1.43 Å. Form B, which is 0.08 eV higher, is at (0.26, 0.79, 0.12), with 1 Co at 1.90 Å and 1 O at 1.43 Å. Form C, which is 0.14 eV higher, is at (0.07, 0.70, 0.03), with 1 Co at 1.92 Å and 1 O at 1.43 Å. Form D, which is 0.26 eV higher, is at (0.07, 0.89, 0.19), with 1 Co at 1.90 Å and 1 O at 1.44 Å. Energies are counted from the interstitial's lowest form. The interstitial's lowest hops are one from form B to form C, in which 2 atoms move together, by 2.71 and 2.16 Å, with its saddle at 1.15 eV; one from form B to form D, in which 2 atoms move together, by 3.10 and 0.93 Å, at 1.17 eV; one from form D to form D, in which 2 atoms move together, by 2.65 and 0.93 Å, at 1.17 eV; one from form A to form D, in which 2 atoms move together, by 3.03 and 0.93 Å, at 1.21 eV; one from form A to form C, in which 2 atoms move together, by 2.09 and 0.76 Å, at 1.22 eV. Of 40 candidate hops, 20 were followed to a saddle. The search dropped 4 of the 40 beforehand, for lying over about 5 eV halfway or for sliding to another resting place. As the potential relaxes them, without DFT, the hops that it followed to a saddle cross the crystal along b at 1.17 eV, which is at best an upper limit. That figure doesn't count as a value. Halfway along, and roughly relaxed by the potential in the smaller cell, 2 hops whose saddles weren't reached lie at 0.48 eV and 0.72 eV. The search broke down there, so that is no result. Their bands had their highest images at 20.85 eV and 14.23 eV when given up, which is no result either. Every barrier, place, length and energy here, but the perfect crystal's, comes from structures that the learned potential relaxed and DFT didn't. Fixed settings of the search for hops, unless a run says otherwise: BFGS relaxes the defect's forms to 0.015 eV/Å or for 150 steps, whichever comes first. Each hop is first relaxed halfway along, in up to 5 of the roomiest ways past the atoms in between. Only hops that may bear on a barrier, and a few more, get a band, by one of those ways. Another way gets one only if its middle lies below that band's top, so a lower way can be missed. A band starts with 5 to 9 images between its ends, and has springs of 1 eV/Å² and the improved tangent. FIRE moves it to 0.3 eV/Å or for 25 steps, and then, with its top image climbing and looser limits for the others, to 0.04 eV/Å or for 80 steps. A band that passes a resting place is split there. A top image that hasn't settled is then moved on its own, by BFGS. A hop is given up if its ends relax to other places, if over 0.12 eV/Å is left on its top image, or if an atom jumps over 2.2 Å between images. In a larger cell BFGS relaxes each form and saddle to 0.01 eV/Å or for 110 steps, with a saddle kept from moving along its unstable mode, or along its band if none is found. It counts as lost there if its fastest atom's distance to one of its 4 nearest neighbours changes by over 0.3 Å. Any band still running 120 minutes into the search is stopped, and so is any relaxation at 180 minutes. Fixed settings of the denser bands in PET-OMat: up to 12 hops that still have no saddle, and may decide the easiest path or the barrier that was asked for, get such bands from two starts, and keep the lower. Those have 7 to 35 images between their ends, whatever number the run has set, and springs of 5 eV/Å². FIRE moves them whole for up to 250 steps, and only then do their top images climb, by BFGS. They are given up 220 minutes into the search, and in this potential the search's other two limits on time are 180 minutes longer than usual. Within one search, any second potential only recalculates the energies, with no atom moved, and its figures aren't given here."]}, "run_times": {"this_calculation": ["The learned potential PET-OMat, relaxations and nudged elastic bands for an interstitial's hops, then single points of the smaller cell in MACE-MPA-0 (81 atoms, at least 20 paths, minima and saddles relaxed again with 321 atoms): 4.3 h on 16 vCPUs (Intel Xeon)."]}}